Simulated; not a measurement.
{"formula": "SnS2", "space_group": "P-3m1", "property": "lattice thermal conductivity", "of": {"temperature_K": 300}, "method": {"name": "the phonons' Boltzmann equation with three-phonon, four-phonon and isotope scattering, and wave-like tunnelling between branches, on forces from r²SCAN+rVV10", "program": "The DFT code, phono3py 4.13 and FourPhonon 1.3, with our own scripts for the force constants", "known_error": "In our test of r²SCAN+rVV10 near 300 K on 14 crystals of layers or chains, and none of molecules, it was typically a factor of 1.4 from the measured value, and mostly too high."}, "notes": ["The conductivity is a mean over directions, for the perfect lattice as it is at 0 K, whether or not that survives to this temperature.", "The force constants were fitted to the forces in 96 randomly displaced supercells, with Born charges found by perturbation theory with r²SCAN.", "Across weak bonds the value is the least sure: in three layered crystals, other random supercells moved it by 11 to 24%, and the ratio of the best direction to the worst by up to 37%.", "The strongest bonds set the cubic forces' share, which says little of a loosely held atom.", "The carriers' medians are weighted by the heat that each mode carries, and that of the free path needn't be the product of the other two. These medians follow whichever modes still carry the heat, so more scattering can raise them.", "The carriers' speed along a direction is only its part that way, and the figures that name no direction are of the mean.", "Branches are counted from the lowest at each wavevector.", "The phonons' mesh has 5,733 wavevectors, and a listed mode's share of the heat is that of all its equivalent wavevectors together. The modes nearest Γ also stand for the longer waves that the mesh misses, so their shares, and those of the lowest frequencies, depend on the mesh.", "Tunnelling between branches is in the conductivity, and is left out of the shares of the heat and of the medians. Tunnelling isn't calculated again for any figure in grains, with one isotope or without four-phonon scattering.", "The grains' walls are taken to scatter every phonon.", "Wavevectors q are in the reciprocal axes of the conventional cell.", "The values leave out spin–orbit coupling.", "The remaining notes are on the crystal's structure and ground state.", "The gap in r²SCAN+rVV10 is typically 20 to 30% too narrow, by our tests."], "values": {"conductivity_W_per_m_K": 11, "conductivity_by_axis_W_per_m_K": {"a": 16, "b": 16, "c": 2.3}, "isotopically_pure_conductivity_W_per_m_K": 12, "conductivity_in_100_nm_grains_W_per_m_K": 6.5, "lattice_thermal_diffusivity_mm2_per_s": 7.0, "isochoric_heat_capacity_MJ_per_m3_K": 1.63, "heat_carriers": {"median_free_path_nm": 64, "median_speed_km_per_s": 3.1, "median_lifetime_ps": 17, "percent_of_heat_capacity_that_carries_half_the_heat": 1.9}, "heat_carriers_along_the_best_direction": {"median_speed_km_per_s": 2.8, "median_lifetime_ps": 16, "percent_of_heat_capacity_that_carries_half_the_heat": 1.2}, "heat_carriers_along_the_worst_direction": {"median_speed_km_per_s": 1.5, "median_lifetime_ps": 80, "percent_of_heat_capacity_that_carries_half_the_heat": 0.12}, "frequency_below_which_heat_is_carried_cm-1": {"50%": 55, "90%": 134}, "percent_of_heat_by_frequency_cm-1": {"0 to 25": 11, "25 to 50": 34, "50 to 75": 22, "75 to 100": 11, "100 to 125": 10, "125 to 150": 5, "150 to 175": 2, "175 to 200": 0, "200 to 225": 2, "over 225": 4}, "percent_of_heat_by_branch": {"1": 16, "2": 29, "3": 50, "4": 2, "5": 1, "6": 1, "7 to 9": 2}, "modes_that_carry_the_most_heat": [{"branch": 3, "at": "q = (1/21, 0, 1/13)", "equivalent_wavevectors": 6, "frequency_cm-1": 28, "speed_km_per_s": 5.3, "lifetime_ps": 150, "percent_of_heat": 3.9}, {"branch": 3, "at": "q = (1/21, 0, 0)", "equivalent_wavevectors": 6, "frequency_cm-1": 28, "speed_km_per_s": 5.5, "lifetime_ps": 110, "percent_of_heat": 3.8}, {"branch": 3, "at": "q = (0, 1/21, 1/13)", "equivalent_wavevectors": 6, "frequency_cm-1": 29, "speed_km_per_s": 5.3, "lifetime_ps": 78, "percent_of_heat": 2.0}, {"branch": 3, "at": "q = (1/21, 0, 2/13)", "equivalent_wavevectors": 6, "frequency_cm-1": 31, "speed_km_per_s": 4.6, "lifetime_ps": 110, "percent_of_heat": 1.8}, {"branch": 2, "at": "q = (1/21, 0, 0)", "equivalent_wavevectors": 6, "frequency_cm-1": 17, "speed_km_per_s": 3.3, "lifetime_ps": 140, "percent_of_heat": 1.7}, {"branch": 3, "at": "q = (1/21, 1/21, 1/13)", "equivalent_wavevectors": 12, "frequency_cm-1": 48, "speed_km_per_s": 5.2, "lifetime_ps": 40, "percent_of_heat": 1.6}, {"branch": 2, "at": "q = (0, 1/21, 1/13)", "equivalent_wavevectors": 6, "frequency_cm-1": 18, "speed_km_per_s": 3.1, "lifetime_ps": 160, "percent_of_heat": 1.4}, {"branch": 3, "at": "q = (0, 0, 1/13)", "equivalent_wavevectors": 2, "frequency_cm-1": 11, "speed_km_per_s": 2.5, "lifetime_ps": 600, "percent_of_heat": 1.3}], "heat_capacity_weighted_anharmonic_linewidth_percent_of_frequency": 1.9, "cubic_forces_at_classical_thermal_displacements_percent_of_harmonic": 16, "four_phonon_percent_of_heat_carrying_phonons_scattering": 4, "tunnelling_percent_of_conductivity": 1}, "measured": ["Measured on SnS2 (P-3m1): thermal conductivity 3.45 W/(m K) (nanostructure, 16 nm, in the basal plane, 295 K, microfabricated thermoelectric measurement platform)."], "structure": {"cell": {"a": 3.661, "c": 5.965}, "sites": [["Sn", "1a", 0, 0, 0], ["S", "2d", "1/3", "2/3", 0.2455]], "relaxed_in": "r²SCAN+rVV10", "starting_structure": "a calculated one from the Materials Project"}, "ground_state": {"method": "r²SCAN+rVV10", "program": "dft", "energy_above_hull_meV_per_atom": 0, "magnetic_order": "none"}, "notes_on_the_results": {"notes": ["The conductivity would be 5% higher without four-phonon scattering, and 9% lower in the relaxation-time approximation.", "Our own correction for the longest sound waves, which phono3py's mesh samples poorly, gives 7% of the conductivity.", "A separate calculation of its harmonic spectrum, by frozen waves, found no imaginary mode at its own wavevectors."]}, "run_times": {"this_property": ["Drawing of randomly displaced supercells: 1 s on 4 vCPUs (AMD EPYC).", "r²SCAN+rVV10 single point, 46 runs: from 8 s (21 atoms, 20 k-points) to 40 s (30 atoms, 24 k-points) on 16 vCPUs, summing to 12 min.", "r²SCAN+rVV10 single point, 54 runs: from 21 s (18 atoms, 18 k-points) to 74 s (30 atoms, 2×2×2 k-mesh) on 4 vCPUs, summing to 36 min.", "r²SCAN DFPT permittivity and Born charges with their ground state (3 atoms, 243 k-points, 400-point k-mesh for the field's response in a reduced basis): 43 s on 4 vCPUs (AMD EPYC).", "phono3py and FourPhonon, phonon Boltzmann transport with three-phonon scattering and randomly sampled four-phonon processes, after a fit of force constants to given forces (3 atoms, 5,733 three-phonon q-points): 7.0 min on 16 vCPUs (AMD EPYC).", "Together these used 7.6 vCPU-hours."]}}